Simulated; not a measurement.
{"formula": "Sc3Cu2In4", "space_group": "C2/m", "property": "orbital make-up of the electronic states", "method": {"name": "r²SCAN, with Löwdin's projections of the states", "program": "our DFT code", "known_error": "In our tests on 61 crystals, our DFT code and VASP agreed within 0.05 eV on a centre and 1 point on a share nine times in ten, but another choice of orbitals often changes a share by 10 to 60% of itself, and typically moves a centre by 0.1 eV, or by 0.3 for an early metal's d and 0.7 for a metal's p."}, "notes": ["Our DFT code projects the states on free atoms' orbitals, made orthogonal by Löwdin's method, and our own script averages over energy, so counts and shares are approximate.", "A shell's centre is the mean energy of the middle 80% of its filled states, over all its element's atoms, and its marks are the means around their 10% and 90% points. Its count includes its share of the bonds, so a formally empty shell has one too.", "Energies are from the Fermi level, and states are counted down to −12 eV, or −17 for Sc 3d, In 5s and In 5p. A shell may have gaps between its marks, so its centre is a mean and needn't be a level. Weight in a distant band can pull a mark far out, and the centre too.", "Densities of states are of both spins, and are converged to about 5%, except beside narrow peaks and in dips. Those at the Fermi level are averaged over about 0.1 eV, so beside a steep edge they take in its tail.", "The rest of the states lies in shells that aren't named, such as most elements' outer s, or in no orbital, as between the atoms. Most metals' empty p shells aren't projected on, so their neighbours' counts and shares take in part of that weight.", "The d shell of Sc is wide enough to take in part of the neighbours' states, so its weight in the filled states and at the Fermi level can be too high.", "These states are calculated without spin–orbit coupling, which would split In 5p."], "caution": "The crystal's structure or ground state is in some doubt; see the notes after the results.", "values": {"filled_shells": {"Sc 3d": {"electrons_per_atom": 1.9, "centre_eV": -1.63, "lower_mark_eV": -5.1, "upper_mark_eV": -0.2}, "Cu 3d": {"electrons_per_atom": 9.7, "centre_eV": -3.17, "lower_mark_eV": -3.7, "upper_mark_eV": -2.5}, "In 5s": {"electrons_per_atom": 1.2, "centre_eV": -6.09, "lower_mark_eV": -8.4, "upper_mark_eV": -2.3}, "In 5p": {"electrons_per_atom": 2.5, "centre_eV": -2.81, "lower_mark_eV": -6.5, "upper_mark_eV": -0.7}}, "states_at_the_fermi_level_per_eV_per_atom": 0.52, "mean_states_per_eV_per_atom_in_ranges_from_the_fermi_level": {"−1.5 to 0 eV": 0.53, "−0.3 to 0 eV": 0.54, "0 to 0.3 eV": 0.54, "0 to 1.5 eV": 0.57}, "shares_at_the_fermi_level_percent": {"Sc 3d": 60, "In 5p": 26, "Cu 3d": 5, "In 5s": 2, "the rest": 7}, "states_at_the_fermi_level_per_eV_per_atom_of_its_element": {"Sc 3d": 0.92, "Cu 3d": 0.12, "In 5s": 0.023, "In 5p": 0.31}}, "structure": {"cell": {"a": 10.337, "b": 4.636, "c": 8.592, "beta": 119.03}, "sites": [["Sc", "2a", 0, 0, 0], ["Sc", "4i", 0.3385, 0, 0.3349], ["Cu", "4i", 0.3937, 0, 0.7186], ["In", "4i", 0.0708, 0, 0.3918], ["In", "4i", 0.295, 0, 0.9432]], "relaxed_in": "r²SCAN", "starting_structure": "a calculated one from the Alexandria database"}, "ground_state": {"method": "r²SCAN", "program": "our DFT code", "energy_above_hull_meV_per_atom": 49, "magnetic_order": "ferromagnetic"}, "notes_on_the_results": {"notes": ["Within 1.5 eV of the Fermi level the density of states, per eV and atom and averaged over about 0.1 eV, is highest (1.03) at the upper end of that range. Within 1.5 eV of the Fermi level it is lowest (0.41) at +1.00 eV.", "The remaining notes are on the crystal's structure and ground state.", "DFT often gives a metal weak moments that the real one lacks, so this one's may not be real."]}, "run_times": {"this_property": ["Our DFT code, r²SCAN single point with density of states (9 atoms, 9×9×9 k-mesh, 16×16×16 k-mesh for the density of states, spin-polarised): 2.5 min on 16 vCPUs (AMD EPYC)."]}}